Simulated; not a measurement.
{"material": "A free film of polar orthorhombic (Pca2₁) ZrO2 with (111) faces, 10 layers of cations thick, at its crystal's own lattice, bare", "series": ["A free film of polar orthorhombic (Pca2₁) ZrO2 with (111) faces, at its crystal's own lattice, bare. What changes is the thickness.", "A free film of a compound in the phase polar orthorhombic (Pca2₁) with (111) faces, 10 layers of cations thick, at its crystal's own lattice, bare. What changes is the compound.", "A free film of ZrO2 with faces that come from the fluorite cube's {111}, 10 layers of cations thick, at its crystal's own lattice, bare. What changes is the phase and its face.", "A free film of polar orthorhombic (Pca2₁) ZrO2 with (111) faces, 10 layers of cations thick, at its crystal's own lattice. What changes is what cancels the polarisation's bound charge."], "method": "Plane-wave PAW DFT in VASP 6.6.1, with static nuclei and a 600 eV cutoff, on a neutral periodic film of Zr40O80 with 14 Å of vacuum and a dipole correction. It was cut from the crystal's r²SCAN+rVV10 structure (indexed on a cell of 5.273, 5.062 and 5.085 Å at 90.0°, 90.0° and 90.0°), with a face of 7.175 × 7.310 Å at 60.8°. Energies are on a 1×2 k-mesh that is shifted off Γ. Levels are on a 2×2 one with Γ, which can miss a band's edge, and so are HSE06's energies, as differences from r²SCAN+rVV10's. One-shot HSE06 is HSE06's energy and levels on r²SCAN+rVV10's orbitals, without self-consistency. There is no vibrational energy, substrate or electrode. The learned potential PET-MAD, with an electrostatic term of ours, relaxed 534 arrangements of a face on 1 cut between the layers of cations, with the inside held, and then 19 whole films. It also relaxed 1 start made from the forms that like films take at another thickness or strain, in a smaller cell or in a like compound. With steps from PET-MAD, r²SCAN+rVV10 relaxed 4 structures, and this is the lowest that keeps the phase. The others ended +0.01, -0.13 and +0.23 eV from it. No larger cell was searched, and no other phase unless this film or a like one fell into it. Every atom was free, with no symmetry. The other functionals' values are single points on that structure and on its crystal's. By our own marks, a film keeps its phase if at most a twentieth of its middle layers' bonds break, as few are new, and as vectors they lie within 0.35 Å of the crystal's on average. A bond that moves by over 1.2 Å counts as broken.", "known_errors": ["r²SCAN+rVV10's bare surface energies, as means over Wulff shapes, against 17 measured on oxides, nearly all by calorimetry on powders: 28% off on average (our mark is 25%), and 7 are too large in size; the changes between them are 79% off (mark 50%), and 37 of 49 go the right way. This missed our marks. The measurements disagree too: monoclinic ZrO2 has 3.45 J/m² by its heat of solution (Radha et al., 2009), and 1.93 by that of adsorbing water (Drazin and Castro, 2015).", "r²SCAN+rVV10's shifts of the outer atoms, against 18 from diffraction on TiO2, Al2O3, MgO and ZnO: 64% off on average (our mark is 40%), and 12 are too large in size; 16 of 18 have the right sign. This missed our marks.", "The crystals' ionisation energies in HSE06, one-shot or self-consistent, against 9 from photoemission on oxides and GaN: 7% off on average (our mark is 10%), and 3 are too large in size; the changes between them are 71% off (mark 50%), and 24 of 27 go the right way. This missed our marks.", "A search with twice the effort, from another seed, found a lower form, by over 0.02 J/m², in 0 of 40 bare films that keep their phase. The largest gain was 0.00 J/m², or 0% of their mean surface energy.", "The records give the forms so found, but a film with no such start may have missed as much.", "In PBEsol, Quantum ESPRESSO's energies for each area differ from VASP's by 1.1% on average, in 82 of our bare films.", "On average over the 319 of our bare ZrO2 films that had both, one-shot HSE06 differs from self-consistent HSE06 by 0.2% in the energy for each area, +0.05 eV (+0.6%) in the ionisation energy and +0.12 eV (+2.4%) in the gap."], "doubts": ["Some of these results are doubtful; see the notes after them."], "thickness_at_the_crystal's_density_nm": 2.97, "r²SCAN+rVV10_phase": "Of the 137 bonds that its middle has as cut, it has broken 0, and it has made 0 new. As vectors they lie 0.12 Å from the crystal's. The coordination there is 6.5. So it keeps its phase. It is only metastable, as another film that was found lies 0.13 eV a cell (3 meV per cation) lower in r²SCAN+rVV10, at the same lattice. Of the 137 bonds that that one's middle has as cut, it has broken 0, and it has made 13 new. As vectors they lie 0.45 Å from the crystal's. The coordination there is 6.6. So it has left its phase, as it was cut. Of the compound's crystals that we calculated, each turned and strained to fit, the nearest to its middle is tetragonal (P4₂/nmc), with the atoms a root-mean-square 0.05 Å off, and the next is cubic P-43m (the rhombohedral R3m phase before any strain), at 0.18 Å.", "energies": {"about": "The film's energy over that of its crystal, for the area of its two faces, so it's their mean.", "excess_energy_J_per_m2": {"r²SCAN+rVV10": 1.743, "r²SCAN": 1.488, "PBEsol": 1.437, "LDA": 1.693, "one-shot HSE06": 1.373, "spread_as_percent_of_the_main_value": 21}, "the_compound's_usual_phase": "monoclinic (P2₁/c)", "the_film's_energy_over_that_phase's_crystal_meV_per_cation": {"r²SCAN+rVV10": 283.7, "r²SCAN": 262.5, "PBEsol": 257.5, "LDA": 281.9, "one-shot HSE06": 258.4}, "its_own_crystal's_part_of_that_meV_per_cation": {"r²SCAN+rVV10": 34.8, "r²SCAN": 50.0, "PBEsol": 52.3, "LDA": 40.1, "one-shot HSE06": 62.4}}, "r²SCAN+rVV10_stress": {"about": "The film's stress beyond its crystal's, as the mean of its two faces. It's positive where a face would shrink, and x is along the cell's first axis.", "excess_stress_N_per_m": {"xx": 1.65, "yy": 2.28, "xy": -0.54}}, "r²SCAN+rVV10_polarisation": {"the_crystal's_bound_charge_by_formal_charges": "0.91 e on each face of the cell (32 μC/cm²), positive on the bottom", "cations'_mean_shift_against_the_anions_along_x_y_and_the_normal_A": {"in_the_crystal": [0.205, -0.115, -0.169], "in_the_film's_middle": [0.191, -0.09, -0.058]}, "about_that_shift": "The film's is the crystal's, plus the mean change in each middle cation's offset from the centre of the 8 anions that are its nearest in the unstrained crystal.", "that_shift_in_the_middle_along_the_crystal's_as_percent_of_it": 71}, "levels_eV": {"the_top's_vacuum_over_the_bottom's": {"r²SCAN+rVV10": 3.3, "r²SCAN": 3.3, "PBEsol": 2.98, "LDA": 3.02}, "about_the_edges": "Against the vacuum beside each face. The film's own edges are its last filled and first empty levels, wherever in the film they lie. The crystal's edges are those of the bulk, placed by the mean potential at the middle layers' cations, so they leave out surface states and confinement.", "the_film's_own_edges": {"r²SCAN+rVV10": {"top": {"ionisation_energy": 7.17, "electron_affinity": 6.14}, "bottom": {"ionisation_energy": 3.87, "electron_affinity": 2.84}, "gap": 1.03}, "one-shot HSE06": {"top": {"ionisation_energy": 7.91, "electron_affinity": 5.67}, "bottom": {"ionisation_energy": 4.61, "electron_affinity": 2.37}, "gap": 2.24}}, "the_crystal's_edges": {"r²SCAN+rVV10": {"top": {"ionisation_energy": 9.06, "electron_affinity": 4.67}, "bottom": {"ionisation_energy": 5.76, "electron_affinity": 1.37}, "gap": 4.39}, "one-shot HSE06": {"top": {"ionisation_energy": 9.8, "electron_affinity": 4.2}, "bottom": {"ionisation_energy": 6.5, "electron_affinity": 0.9}, "gap": 5.6}}}, "r²SCAN+rVV10_structure": {"about": "Coordinations are Hoppe's effective ones, with their weighted bond lengths. An anion's charge is Bader's, with its hydrogens'. A face's anions are those down to 1.2 Å under its outer layer of cations.", "space_group_within_0.05_A": "P1", "its_cut_leaves_two_like_faces": false, "the_crystal": {"coordination": 6.8, "bond_A": 2.148, "bader_charge_e": 2.68, "anions": ["4 O on 3 cations at 2.12 Å, -1.33 e", "4 O on 4 cations at 2.19 Å, -1.35 e"]}, "layers_of_cations_from_the_top": {"coordination": [5.6, 6.6, 6.5, 6.5, 6.5, 6.5, 6.5, 6.6, 6.7, 5.4], "bond_A": [2.123, 2.14, 2.137, 2.138, 2.138, 2.138, 2.139, 2.141, 2.139, 2.112], "bader_charge_e": [2.65, 2.69, 2.68, 2.68, 2.68, 2.68, 2.68, 2.68, 2.68, 2.64]}, "spacings_between_them_A": [2.968, 2.984, 2.989, 2.989, 2.988, 2.988, 2.987, 2.99, 2.95], "their_changes_from_the_crystal's_percent": [0.1, 0.6, 0.8, 0.8, 0.7, 0.7, 0.7, 0.8, -0.5], "each_face's_anions_and_any_foreign_ones_inside": {"top": ["2 O on 2 cations at 2.00 Å, -1.25 e", "4 O on 3 cations at 2.15 Å, -1.34 e", "2 O on 4 cations at 2.21 Å, -1.34 e"], "bottom": ["2 O on 2 cations at 2.01 Å, -1.27 e", "3 O on 3 cations at 2.18 Å, -1.34 e", "3 O on 4 cations at 2.23 Å, -1.37 e"]}, "cell_A": [[7.175, 0.0, 0.0], [3.572, 6.378, 0.0], [0.0, 0.0, 43.1]], "fractional_positions": {"O": "0.9568 0.8493 0.8370; 0.4464 0.5262 0.8313; 0.0073 0.4368 0.8274; 0.4934 0.9090 0.8272; 0.8423 0.2223 0.8106; 0.3679 0.2529 0.7966; 0.2245 0.8418 0.7881; 0.8186 0.7591 0.7880; 0.6324 0.5305 0.7689; 0.1056 0.2121 0.7617; 0.6856 0.1172 0.7589; 0.1694 0.5715 0.7580; 0.5043 0.9117 0.7407; 0.0291 0.9318 0.7271; 0.4872 0.4460 0.7206; 0.8836 0.5226 0.7187; 0.2906 0.2183 0.6996; 0.7639 0.8980 0.6916; 0.8316 0.2523 0.6893; 0.3424 0.8045 0.6890; 0.1643 0.5961 0.6721; 0.6893 0.6111 0.6581; 0.1422 0.1330 0.6510; 0.5435 0.2113 0.6495; 0.9509 0.9016 0.6299; 0.4204 0.5852 0.6226; 0.4911 0.9382 0.6203; 0.0020 0.4904 0.6200; 0.8233 0.2813 0.6027; 0.3481 0.2968 0.5887; 0.8008 0.8176 0.5816; 0.2031 0.8965 0.5800; 0.6090 0.5866 0.5608; 0.0794 0.2712 0.5532; 0.1504 0.6234 0.5508; 0.6610 0.1755 0.5507; 0.4824 0.9666 0.5333; 0.0074 0.9824 0.5194; 0.4605 0.5024 0.5122; 0.8612 0.5822 0.5107; 0.2679 0.2719 0.4914; 0.7384 0.9569 0.4839; 0.8094 0.3087 0.4814; 0.3205 0.8605 0.4814; 0.1414 0.6519 0.4641; 0.6664 0.6679 0.4500; 0.1199 0.1874 0.4430; 0.5196 0.2677 0.4413; 0.9270 0.9568 0.4221; 0.3967 0.6432 0.4146; 0.9800 0.5456 0.4121; 0.4684 0.9940 0.4120; 0.8003 0.3375 0.3951; 0.3256 0.3535 0.3807; 0.7797 0.8717 0.3736; 0.1774 0.9539 0.3720; 0.5865 0.6410 0.3528; 0.0543 0.3304 0.3456; 0.6406 0.2310 0.3429; 0.1280 0.6795 0.3425; 0.4592 0.0230 0.3264; 0.9846 0.0408 0.3112; 0.4398 0.5541 0.3044; 0.8349 0.6410 0.3022; 0.2399 0.3231 0.2839; 0.7124 0.0185 0.2768; 0.3012 0.9149 0.2744; 0.7881 0.3674 0.2722; 0.1196 0.7143 0.2557; 0.6408 0.7310 0.2418; 0.4781 0.3316 0.2369; 0.1094 0.2194 0.2342; 0.8758 0.0307 0.2136; 0.9742 0.5810 0.2095; 0.4163 0.6367 0.2031; 0.4684 0.0506 0.2029; 0.7887 0.3995 0.1783; 0.2886 0.4028 0.1697; 0.1661 0.9876 0.1674; 0.8162 0.8262 0.1630", "Zr": "0.6801 0.5693 0.8145; 0.1625 0.6059 0.8118; 0.6977 0.0354 0.8117; 0.1754 0.1217 0.8094; 0.3616 0.2560 0.7463; 0.3461 0.7458 0.7448; 0.8437 0.7890 0.7413; 0.8298 0.2803 0.7396; 0.0206 0.9363 0.6762; 0.0087 0.4280 0.6749; 0.5009 0.4761 0.6730; 0.4876 0.9684 0.6709; 0.6782 0.6216 0.6073; 0.6670 0.1136 0.6057; 0.1596 0.1613 0.6035; 0.1478 0.6522 0.6011; 0.3378 0.3063 0.5379; 0.3270 0.7982 0.5363; 0.8187 0.8468 0.5343; 0.8067 0.3378 0.5318; 0.9971 0.9915 0.4686; 0.9857 0.4838 0.4670; 0.4779 0.5319 0.4648; 0.4660 0.0229 0.4626; 0.6563 0.6766 0.3992; 0.6455 0.1685 0.3976; 0.1370 0.2175 0.3957; 0.1246 0.7082 0.3931; 0.3167 0.3601 0.3301; 0.3040 0.8543 0.3286; 0.7967 0.9023 0.3262; 0.7858 0.3936 0.3236; 0.9731 0.0451 0.2603; 0.9751 0.5269 0.2588; 0.4548 0.5961 0.2580; 0.4500 0.0706 0.2539; 0.5717 0.2967 0.1928; 0.6663 0.7212 0.1923; 0.1285 0.2500 0.1870; 0.0798 0.7830 0.1850"}}, "notes_on_the_results": {"doubts": ["By formal charges, the crystal's polarisation and any moved ions leave over 11 μC/cm² on each face. So its energy and stress include those of the field and the changed polarisation throughout it, and aren't its faces' own.", "No barrier towards the lower film was calculated, so this one may only rest on a shoulder on the way there."]}, "run_times": ["a crystal's r²SCAN+rVV10 relaxation in VASP, with steps from PET-MAD, 10 runs (12 to 24 atoms): 274 to 1,537 s each on 16 vCPUs (AMD EPYC, Intel Xeon).", "a search of the faces with the learned potential PET-MAD, 2 runs (120 atoms): 352 to 553 s each on 16 vCPUs (AMD EPYC, Intel Xeon).", "a film's r²SCAN+rVV10 relaxation in VASP, with steps from PET-MAD, 11 runs (120 atoms): 882 to 10,842 s each on 32 vCPUs (AMD EPYC, Intel Xeon).", "relaxations with the learned potential PET-MAD (120 atoms): 183 s on 8 vCPUs (AMD EPYC).", "a film's single points in VASP, in r²SCAN+rVV10, r²SCAN, PBEsol and the LDA, with Bader's charges by critic2 (120 atoms): 4,131 s on 32 vCPUs (AMD EPYC).", "a film's one-shot HSE06 single point in VASP, after one in r²SCAN+rVV10 (120 atoms): 6,355 s on 32 vCPUs (AMD EPYC).", "a crystal's single points in VASP, in r²SCAN+rVV10, r²SCAN, PBEsol and the LDA, with Bader's charges by critic2 (12 atoms): 209 s on 8 vCPUs (Intel Xeon).", "a crystal's one-shot HSE06 single point in VASP, after one in r²SCAN+rVV10, 3 runs (12 atoms): 171 to 297 s each on 8 vCPUs (AMD EPYC).", "a crystal's single points in VASP, in r²SCAN+rVV10, r²SCAN, PBEsol and the LDA, with Bader's charges by critic2, 2 runs (12 atoms): 179 to 240 s each on 16 vCPUs (AMD EPYC).", "a crystal's r²SCAN+rVV10 relaxation in VASP, with steps from PET-MAD, 2 runs (12 atoms): 330 to 446 s each on 8 vCPUs (Intel Xeon)."]}